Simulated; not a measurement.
{"molecule": "TaMe3", "what": "How trimethyltantalum ionises, takes up an electron and breaks into ions, in the gas", "formula": "C3H9Ta", "ligands": {"Me": "methyl"}, "about": "Each species is calculated as one molecule in vacuum, in its lowest form found. Molecules are chosen to fill series, and some have never been made.", "series": ["The ions of MMe3, in the gas", "The ions of TaX3, in the gas", "The ions of TaMeₙ, in the gas", "The ions of TaMe₃₋ₙClₙ, in the gas", "Ions by the loss of Me from MMe3, in the gas", "Ions by the loss of X from TaX3, in the gas", "Ions by the loss of Me from TaMeₙ, in the gas"], "method": {"program": "PySCF 2.15.1, with density fitting. Our own code converges most of its orbitals, by direct minimisation, moves the atoms, and does some of its sums in a faster order.", "structures": "Relaxed in ωB97X-D3(BJ) and def2-TZVP (def2-SVP on C and H past 12 atoms), with core potentials beyond Kr, and with diffuse s and p functions for an anion. Differences of its forces gave the harmonic vibrations. Hirshfeld's charges and spins rest on spherical, spin-restricted Hartree–Fock atoms in their ground configurations, with fractional fillings.", "search": "A neutral's shapes, conformers and spins were searched with the learned potential OrbMol-v2, and then with DFT. Each ion was relaxed in its likely spins, first in def2-SVP, from the neutral's structure, from forms that the potential proposed and, with up to 8 atoms, from stretched and bent ones. It's the lowest form that any start reached, even if its bonds changed. Other isomers weren't searched for, and may lie lower.", "energies": "Differences of single points on those structures, with all electrons and scalar relativity (X2C), in x2c-TZVPPall with diffuse s, p and d functions (on H, x2c-TZVPall with a diffuse s). Each electronic state is the lowest found in ωB97X-D3(BJ), and the other methods start from it. Open shells are unrestricted, and so is a singlet where that was found to lower it. The main method is ωB97M-V, whose VV10 term is added after convergence, and B2GP-PLYP is a double hybrid. Each species has the spin that is lowest in ωB97M-V, unless all three other functionals put another lower. PBE0, and r²SCAN more so, tend to spread a hole or an extra electron too widely, which makes such ions too stable. An anion counts only if it holds its electron, in ωB97M-V and at its own structure, since the energy of one that doesn't depends on the basis.", "CCSD(T)": "On BHandHLYP's determinant of the same state, in x2c-QZVPPall with diffuse s to f functions (on H, x2c-TZVPPall with diffuse s and p). The empty orbitals are cut to the natural ones with fillings over about 10⁻⁴, and MP2 adds the rest. The valence is correlated, with the outer core of groups 1 to 12 and the filled d shell of groups 13 and 14. It isn't extrapolated to a complete basis.", "shared_terms": "Every method's value includes the same spin–orbit shift, from two-component X2C with Boettger's screening, in a split-valence basis, with 30% exact and 70% non-collinear Slater exchange, whose spin part is scaled where a transition metal's spin would otherwise change. In tests that scaling itself lowered a state by up to 0.14 eV (2% of an ionisation energy), and which states had it isn't recorded. The shift can also miss much of a degenerate level's lowering, which matters most in small radicals of heavy metals. Adiabatic values and thresholds are for 0 K, with the same unscaled zero-point energies. Vertical ones have none. An affinity is positive where the anion lies below the neutral.", "neutrals_whose_search_was_refined_in_PBE0-D3(BJ)_in_dft": ["TaMe3", "TaMe2", "CH3"]}, "checks_against_measurements": ["On 24 measured vertical ionisation energies of transition metals' compounds (d⁰ and d¹⁰ halides and oxides, metallocenes and two carbonyls), ωB97M-V is off by a mean of 0.22 eV (2.3%), which passes the limit of 5% that was set beforehand, as do its trends. It had no case like this one, so this counts as unchecked.", "On 23 measured adiabatic ionisation energies of transition metals' compounds (small oxides, carbonyls, Cp compounds and three monofluorides), ωB97M-V is off by a mean of 0.22 eV (2.9%), which passes the limit of 5% that was set beforehand, as do its trends. It had no case like this one, so this counts as unchecked.", "On 36 measured adiabatic electron affinities of transition metals' compounds (mostly oxides and carbonyls, with only two halides), ωB97M-V is off by a mean of 0.20 eV (9.8%), which passes the limit of 12% that was set beforehand, as do its trends. It had no case like this one, so this counts as unchecked.", "On 14 measured vertical detachment energies (two thirds of them of metal halides' closed-shell anions), ωB97M-V is off by a mean of 0.13 eV (2.7%), but that is too few to judge. It gave no value for 1 more. Its mean signed error is -2.0%, and its largest is 0.22 eV. Its differences between related molecules are 17% off, and 5 of the 5 that are clearly not zero have the right sign. The other methods' mean errors are PBE0-D3(BJ) 11.1% on 14, r²SCAN-D4 15.0% on 14, B2GP-PLYP-D3(BJ) 5.4% on 14, CCSD(T) 1.2% on 14.", "On 16 measured thresholds of dissociative ionisation (of halomethanes, three hydrides and three carbonyls), ωB97M-V is off by a mean of 0.25 eV (2.1%), which passes the limit of 3% that was set beforehand, as do its trends. It had no case like this one, so this counts as unchecked.", "Vertical affinities and the other thresholds have no check of their own."], "check_of_the_search": "120 of these molecules, of up to 25 atoms, were drawn at random and calculated again from other starts, with twice the search. Of 63 main-group ones, 59 kept their ionisation energies and adiabatic affinity within 0.05 eV (about 0.5% of an ionisation energy), and in 1 a value changed by over 0.2 eV or only one search found the ion. Of 57 with a transition metal, 54 kept their ionisation energies and adiabatic affinity within 0.05 eV (about 0.5% of an ionisation energy), and in none a value changed by over 0.2 eV or only one search found the ion.", "check_in_a_second_code": "Psi4 1.11 repeated ωB97M-V's single points for 56 small molecules drawn at random, from its own first guess and with no search for the electronic state. Of 99 adiabatic ionisation energies and affinities, 88 agree within 0.02 eV (about 0.2% of an ionisation energy, or 1% of an affinity), and 9 differ by over 0.1 eV. In 8 of those Psi4's total energies are the higher, as they would be if it stopped in a higher state. The median difference is 0.3 meV. ", "doubts": ["Some of these results are doubtful; see the notes after them."], "ionisation": {"vertical_ionisation_energy": {"eV": {"ωB97M-V": 6.45, "PBE0-D3(BJ)": 6.31, "r²SCAN-D4": 6.32, "B2GP-PLYP-D3(BJ)": 6.35, "CCSD(T)": 6.48}, "agreement": "They agree on its sign, and span 0.17 eV (3% of ωB97M-V's).", "of_which_eV": {"spin–orbit": 0.1}}, "adiabatic_ionisation_energy": {"eV": {"ωB97M-V": 6.21, "PBE0-D3(BJ)": 6.06, "r²SCAN-D4": 6.05, "B2GP-PLYP-D3(BJ)": 6.12, "CCSD(T)": 6.28}, "agreement": "They agree on its sign, and span 0.23 eV (4% of ωB97M-V's).", "of_which_eV": {"zero-point": 0.04, "spin–orbit": 0.09}}, "the_ion's_relaxation_from_the_neutral's_structure_in_ωB97M-V_eV": -0.27, "the_orbital_that_is_emptied_in_ωB97M-V": {"percent_on": {"Ta 5d": 73, "Ta 6s": 22}, "rms_radius_Å": 1.6, "note": "One of the two states is a broken-symmetry singlet, which can make this orbital too local.", "without_that_electron_it_is_a": "doublet"}}, "attachment": {"vertical_electron_affinity": {"eV": {"ωB97M-V": 0.0, "PBE0-D3(BJ)": 0.11, "r²SCAN-D4": 0.06, "B2GP-PLYP-D3(BJ)": -0.06, "CCSD(T)": 0.22}, "agreement": "They disagree on its sign, and span 0.28 eV.", "of_which_eV": {"spin–orbit": -0.06}}, "adiabatic_electron_affinity": {"eV": {"ωB97M-V": 0.22, "PBE0-D3(BJ)": 0.24, "r²SCAN-D4": 0.2, "B2GP-PLYP-D3(BJ)": 0.2, "CCSD(T)": 0.45}, "agreement": "They agree on its sign, and span 0.25 eV (114% of ωB97M-V's).", "of_which_eV": {"zero-point": 0.04, "spin–orbit": -0.07}}, "anion's_vertical_detachment_energy": {"eV": {"ωB97M-V": 0.49, "PBE0-D3(BJ)": 0.41, "r²SCAN-D4": 0.43, "B2GP-PLYP-D3(BJ)": 0.45, "CCSD(T)": 0.7}, "agreement": "They agree on its sign, and span 0.29 eV (59% of ωB97M-V's).", "of_which_eV": {"spin–orbit": 0.02}}, "the_ion's_relaxation_from_the_neutral's_structure_in_ωB97M-V_eV": -0.18, "the_extra_electron's_orbital_in_the_relaxed_anion_in_ωB97M-V": {"percent_on": {"Ta 5d": 54, "Ta 6s": 30, "beyond the free atoms' filled and partly filled shells": 8}, "rms_radius_Å": 2.4, "without_that_electron_it_is_a": "triplet"}}, "breaking": {"a_threshold_is": "The least energy that an electron has to bring, for two parts at rest in their lowest forms. An ion can appear later than that, since no barrier or rate of breaking is calculated, and attachment happens only at the molecule's resonances, which aren't calculated either. A negative threshold means that the step gives out energy. To break a bond into neutrals or an ion pair, an electron usually has to excite the molecule first, which can take several eV more than the energy given. Only the breaks that are listed were calculated, and another, such as one within a ligand or the loss of H2 or HX, may need less.", "breaks": [{"parts": [{"species": "TaMe2", "name": "dimethyltantalum", "spins": {"TaMe2": "doublet", "TaMe2⁺": "triplet", "TaMe2⁻": "triplet"}, "in_ωB97M-V_eV": {"adiabatic ionisation energy": 6.65, "adiabatic electron affinity": 0.46}}, {"species": "CH3", "name": "methyl radical", "spins": {"CH3": "doublet", "CH3⁺": "singlet", "CH3⁻": "singlet"}, "in_ωB97M-V_eV": {"adiabatic ionisation energy": 9.74, "adiabatic electron affinity": 0.05}}], "thresholds": [{"bond dissociation energy at 0 K": "TaMe3 → TaMe2 + CH3", "eV": {"ωB97M-V": 3.11, "PBE0-D3(BJ)": 3.11, "r²SCAN-D4": 2.99, "B2GP-PLYP-D3(BJ)": 3.11, "CCSD(T)": 3.1}, "agreement": "They agree on its sign, and span 0.12 eV (4% of ωB97M-V's).", "of_which_eV": {"zero-point": -0.1, "spin–orbit": -0.07}}, {"dissociative ionisation": "e⁻ + TaMe3 → TaMe2⁺ + CH3 + 2 e⁻", "eV": {"ωB97M-V": 9.77, "PBE0-D3(BJ)": 9.57, "r²SCAN-D4": 9.49, "B2GP-PLYP-D3(BJ)": 9.64, "CCSD(T)": 9.77}, "agreement": "They agree on its sign, and span 0.28 eV (3% of ωB97M-V's).", "of_which_eV": {"zero-point": -0.07, "spin–orbit": 0.06}, "dissociation_energy_of_TaMe3⁺_into_these_in_ωB97M-V_eV": 3.55}, {"dissociative ionisation": "e⁻ + TaMe3 → TaMe2 + CH3⁺ + 2 e⁻", "eV": {"ωB97M-V": 12.85, "PBE0-D3(BJ)": 13.1, "r²SCAN-D4": 13.14, "B2GP-PLYP-D3(BJ)": 12.89, "CCSD(T)": 12.91}, "agreement": "They agree on its sign, and span 0.29 eV (2% of ωB97M-V's).", "of_which_eV": {"zero-point": -0.06, "spin–orbit": -0.07}, "dissociation_energy_of_TaMe3⁺_into_these_in_ωB97M-V_eV": 6.63}, {"dissociative attachment": "e⁻ + TaMe3 → TaMe2⁻ + CH3", "eV": {"ωB97M-V": 2.66, "PBE0-D3(BJ)": 2.67, "r²SCAN-D4": 2.7, "B2GP-PLYP-D3(BJ)": 2.68, "CCSD(T)": 2.47}, "agreement": "They agree on its sign, and span 0.23 eV (9% of ωB97M-V's).", "of_which_eV": {"zero-point": -0.16, "spin–orbit": 0.06}, "dissociation_energy_of_TaMe3⁻_into_these_in_ωB97M-V_eV": 2.88}, {"dissociative attachment": "e⁻ + TaMe3 → TaMe2 + CH3⁻", "eV": {"ωB97M-V": 3.06, "PBE0-D3(BJ)": 3.18, "r²SCAN-D4": 3.12, "B2GP-PLYP-D3(BJ)": 3.16, "CCSD(T)": 3.05}, "agreement": "They agree on its sign, and span 0.13 eV (4% of ωB97M-V's).", "of_which_eV": {"zero-point": -0.13, "spin–orbit": -0.07}, "dissociation_energy_of_TaMe3⁻_into_these_in_ωB97M-V_eV": 3.28}, {"ion pair": "e⁻ + TaMe3 → TaMe2⁺ + CH3⁻ + e⁻", "eV": {"ωB97M-V": 9.71, "PBE0-D3(BJ)": 9.64, "r²SCAN-D4": 9.62, "B2GP-PLYP-D3(BJ)": 9.68, "CCSD(T)": 9.72}, "agreement": "They agree on its sign, and span 0.10 eV (1% of ωB97M-V's).", "of_which_eV": {"zero-point": -0.1, "spin–orbit": 0.06}}]}], "notes": ["In ωB97M-V the lowest dissociative ionisation here is e⁻ + TaMe3 → TaMe2⁺ + CH3 + 2 e⁻, at 9.77 eV. It's the lowest in the other methods too.", "In ωB97M-V the lowest dissociative attachment here is e⁻ + TaMe3 → TaMe2⁻ + CH3, at 2.66 eV. It's the lowest in the other methods too."]}, "structures": [{"species": "TaMe3", "spin": "singlet", "⟨S²⟩_in_ωB97M-V": 0.27, "spins_relaxed": ["singlet", "triplet"], "electronic_energies_of_other_low_spins_over_this_one_eV": {"triplet": {"ωB97M-V": 0.1, "PBE0-D3(BJ)": -0.01, "r²SCAN-D4": 0.06, "B2GP-PLYP-D3(BJ)": 0.08}}, "in_ωB97X-D3(BJ)": {"parts": [{"part": "Ta", "count": 1, "Hirshfeld_charge_e": 0.44, "Hirshfeld_spin": 0.0}, {"part": "Me", "count": 3, "distances_Å": {"Ta–C": 2.122}, "Hirshfeld_charge_e": -0.14, "Hirshfeld_spin": 0.0}], "angles_degrees": {"C–Ta–C": [115, 121]}, "zero_point_energy_eV": 2.746, "atoms_Å": "Ta 0.000 0.000 0.000; C -1.741 -0.469 -1.119; H -2.211 0.533 -1.253; H -1.538 -0.890 -2.118; H -2.459 -1.117 -0.588; C 0.050 -0.260 2.111; H 0.946 -0.838 2.404; H -0.840 -0.759 2.532; H 0.127 0.754 2.557; C 1.898 0.177 -0.944; H 2.648 -0.436 -0.411; H 1.909 -0.106 -2.011; H 2.197 1.244 -0.862"}}, {"species": "TaMe3⁺", "spin": "doublet", "⟨S²⟩_in_ωB97M-V": 0.75, "starts_relaxed": {"by the learned potential": 16, "by DFT": 2}, "in_ωB97X-D3(BJ)": {"parts": [{"part": "Ta", "count": 1, "Hirshfeld_charge_e": 0.91, "Hirshfeld_spin": 0.95}, {"part": "Me", "count": 3, "distances_Å": {"Ta–C": 2.069}, "Hirshfeld_charge_e": 0.03, "Hirshfeld_spin": 0.02}], "angles_degrees": {"C–Ta–C": [113]}, "zero_point_energy_eV": 2.789, "atoms_Å": "Ta 0.000 0.000 0.000; C -1.604 -0.736 -1.079; H -2.196 0.182 -1.305; H -1.316 -1.206 -2.036; H -2.243 -1.429 -0.505; C 0.035 -0.676 1.955; H 1.000 -1.121 2.252; H -0.785 -1.375 2.196; H -0.117 0.259 2.545; C 1.808 -0.249 -0.973; H 2.580 -0.739 -0.354; H 1.722 -0.775 -1.940; H 2.131 0.800 -1.171"}}, {"species": "TaMe3⁻", "spin": "doublet", "⟨S²⟩_in_ωB97M-V": 0.77, "spins_relaxed": ["doublet", "quartet"], "electronic_energies_of_other_low_spins_over_this_one_eV": {"quartet": {"ωB97M-V": 0.1, "PBE0-D3(BJ)": -0.04, "r²SCAN-D4": -0.03, "B2GP-PLYP-D3(BJ)": 0.1}}, "starts_relaxed": {"by the learned potential": 32, "by DFT": 4}, "in_ωB97X-D3(BJ)": {"parts": [{"part": "Ta", "count": 1, "Hirshfeld_charge_e": 0.08, "Hirshfeld_spin": 0.94}, {"part": "Me", "count": 1, "distances_Å": {"Ta–C": 2.194}, "Hirshfeld_charge_e": -0.36, "Hirshfeld_spin": 0.0}, {"part": "Me", "count": 2, "distances_Å": {"Ta–C": 2.193}, "Hirshfeld_charge_e": -0.36, "Hirshfeld_spin": 0.03}], "angles_degrees": {"C–Ta–C": [99, 129, 131]}, "zero_point_energy_eV": 2.704, "atoms_Å": "Ta 0.000 0.000 0.000; C -1.841 -0.317 -1.152; H -2.330 0.683 -1.115; H -1.691 -0.595 -2.211; H -2.517 -1.057 -0.681; C 0.293 0.006 2.174; H 0.983 -0.821 2.455; H -0.640 -0.129 2.752; H 0.748 0.969 2.493; C 2.067 0.319 -0.637; H 2.693 -0.500 -0.217; H 2.222 0.335 -1.731; H 2.429 1.288 -0.228"}}], "notes_on_the_results": {"doubts": ["The triplet of TaMe3 lies too close to its singlet to be sure of its spin.", "In ωB97M-V, TaMe3 is a mixture of spins (⟨S²⟩ is 0.27, against 0.00 for a pure singlet), and no energy is corrected for that.", "The methods disagree on the spin of TaMe3⁻: the quartet is lower in PBE0-D3(BJ) and r²SCAN-D4, by up to 0.04 eV. The relaxed TaMe3⁻ is taken as the doublet in every method.", "In the reference determinant of B2GP-PLYP-D3(BJ), TaMe3⁻ is a mixture of spins (⟨S²⟩ is 1.17, against 0.75 for a pure doublet), which makes B2GP-PLYP-D3(BJ) less sure.", "In the reference determinant of CCSD(T), TaMe2 is a mixture of spins (⟨S²⟩ is 1.10, against 0.75 for a pure doublet), which makes CCSD(T) and B2GP-PLYP-D3(BJ) less sure.", "The methods disagree on the spin of TaMe2⁻: the singlet is lower in r²SCAN-D4, by up to 0.03 eV. The relaxed TaMe2⁻ is taken as the triplet in every method.", "In the reference determinant of B2GP-PLYP-D3(BJ), TaMe2⁻ is a mixture of spins (⟨S²⟩ is 2.25, against 2.00 for a pure triplet), which makes B2GP-PLYP-D3(BJ) less sure.", "In the reference determinant of CCSD(T), TaMe3⁻ at the neutral's structure is a mixture of spins (⟨S²⟩ is 1.02, against 0.75 for a pure doublet), which makes CCSD(T) and B2GP-PLYP-D3(BJ) less sure."]}, "run_times": ["ωB97X-D3(BJ) relaxations of a neutral species, with its vibrations, and its single points in four functionals and with spin–orbit coupling, and its ions at that structure, its Hartree–Fock orbitals and its dipole in small fields, in PySCF (13 atoms): 849 s on 8 vCPUs (AMD EPYC).", "CCSD(T) in a quadruple-zeta basis, in PySCF, 6 runs (13 atoms): 420 to 1,440 s each on 16 vCPUs (AMD EPYC).", "search over the ions' shapes, conformers and spins, with the learned potential OrbMol-v2, 3 runs (4 to 13 atoms): 24 to 41 s each on 4 vCPUs (AMD EPYC).", "ωB97X-D3(BJ) relaxations of a cation, with its vibrations, and its single points in four functionals and with spin–orbit coupling, in PySCF (13 atoms): 259 s on 8 vCPUs (AMD EPYC).", "ωB97X-D3(BJ) relaxations of an anion, with its vibrations, and its single points in four functionals and with spin–orbit coupling, in PySCF (13 atoms): 929 s on 8 vCPUs (AMD EPYC).", "ωB97X-D3(BJ) relaxations of a neutral species, with its vibrations, and its single points in four functionals and with spin–orbit coupling, and its ions at that structure, its Hartree–Fock orbitals and its dipole in small fields, in PySCF, 2 runs (4 to 9 atoms): 35 to 1,461 s each on 4 vCPUs (AMD EPYC).", "CCSD(T) in a quadruple-zeta basis, in PySCF, 6 runs (9 atoms): 170 to 599 s each on 8 vCPUs (AMD EPYC).", "ωB97X-D3(BJ) relaxations of a cation, with its vibrations, and its single points in four functionals and with spin–orbit coupling, in PySCF, 2 runs (4 to 9 atoms): 17 to 721 s each on 4 vCPUs (AMD EPYC).", "ωB97X-D3(BJ) relaxations of an anion, with its vibrations, and its single points in four functionals and with spin–orbit coupling, in PySCF, 2 runs (4 to 9 atoms): 29 to 1,163 s each on 4 vCPUs (AMD EPYC).", "CCSD(T) in a quadruple-zeta basis, in PySCF, 3 runs (4 atoms): 9 to 14 s each on 4 vCPUs (AMD EPYC).", "a repeat of two charges' ωB97M-V single points, for the orbital between them, in PySCF, 2 runs (13 atoms): 119 to 141 s each on 8 vCPUs (Intel Xeon)."]}